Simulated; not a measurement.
{"formula": "Fe2MnSn", "space_group": "I4mm", "property": "magnetic moments under pressure", "method": {"name": "r²SCAN, from cells of slightly less and more volume with the shape and atoms relaxed, at 0 K", "program": "dft", "known_error": "In our tests of r²SCAN on three strongly magnetic metals, the net moment's fall with pressure was within 12% of the measured one in two of them, but three times too small in YFe₂, and in 29 crystals whose d ln m/d ln V was 1 or more, another meta-GGA found no magnetic order in half, and typically differed by a factor of two in the rest."}, "notes": ["The values leave out spin–orbit coupling.", "The remaining notes are on the crystal's structure and ground state.", "r²SCAN puts the magnetic metals Cr, Fe and Co too low in energy beside many of their compounds, so one that has been made can seem unstable, most of all where that element is among its competing phases. r²SCAN puts grey tin, the reference for Sn, about 0.1 eV per atom too far below white tin, the metal (against the real difference in Mehl et al., arXiv:2010.07168). So a metal's formation energy can be about 0.1 eV too high for each Sn atom, as our fit to measured intermetallics also finds, with a wide scatter. That changes its energy above the hull only where elemental Sn is a competing phase.", "r²SCAN can give a metal moments that are too large, or that the real one lacks, and can choose the wrong order."], "structure": {"cell": {"a": 3.893, "c": 7.733}, "sites": [["Fe", "4b", 0, 0.5, 0], ["Mn", "2a", 0, 0, 0.2447], ["Sn", "2a", 0, 0, 0.7509]], "relaxed_in": "r²SCAN", "starting_structure": "a calculated one from the Alexandria database"}, "values": {"log_moment_slope_with_log_volume": 0.73, "hydrostatic_bulk_modulus_GPa": 112}, "ground_state": {"method": "r²SCAN", "program": "dft", "energy_above_hull_meV_per_atom": 132, "magnetic_order": "antiferromagnetic"}, "notes_on_the_results": {"notes": ["With 2% less and more volume (steps of 0.02 in ln V), and the shape and atoms relaxed, in the same magnetic order, the pressure changes by +2.33 and −2.14 GPa, which is a bulk modulus of 112 GPa. Each 1% of volume changes a by 0.32% and c by 0.37%.", "The integral of the spin density's size, which is 2.44 μB per atom, changes by −1.49% when squeezed and by +1.42% when stretched, so d ln m/d ln V is 0.73.", "The remaining notes are on the crystal's structure and ground state.", "The crystal's structure is within 0.1 Å of space group I4/mmm.", "The crystal's relaxation began in space group Fm-3m with 4 atoms in the primitive cell, and didn't keep that symmetry."]}, "run_times": {"this_property": ["r²SCAN relaxation in a fixed cell, 7 runs (8 atoms, 810 k-points, spin-polarised): from 12 s to 29 s (both of those: 2 steps) on 16 vCPUs, summing to 2.5 min."]}}